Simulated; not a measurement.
{"formula": "TlBO2", "space_group": "P4_1", "property": "core-level binding energy in X-ray photoemission", "of": {"line": "B 1s"}, "method": {"name": "HSE06 without the valence electrons' spin–orbit coupling, with a core electron taken out of one atom in a supercell of 64 atoms, and the valence electrons relaxed (ΔSCF)", "program": "dft", "known_error": "In our tests without moments, this calculation in HSE06 missed 25 measured lines of B to Ti by 0.45 eV on average, mostly on the low side."}, "notes": ["The hole leaves the supercell charged. The DFT code adds 0.54 eV for its periodic images, with the electrons' permittivity of 3.7 to 4.0 that it gives in r²SCAN.", "Counted from the valence band's top, an energy tells as much of that top as of the atom's charge, and a spectrum that is counted from the Fermi level would lie higher.", "The sites of B are numbered as the structure lists them, and a value without a site is the mean over its atoms.", "The energies are the calculation's own, with no measured line to set their scale. In the supercell, the DFT code's search for a lower state of the electrons was off. Satellites, vibrations and surfaces are left out.", "The remaining notes are on the crystal's structure and ground state.", "The gap in r²SCAN is typically 20 to 30% too narrow, by our tests.", "With spin–orbit coupling a gap in r²SCAN is usually too narrow, so it needn't be nearer the real one than the gap without."], "structure": {"cell": {"a": 7.423, "c": 9.381}, "sites": [["Tl", "4a", 0.0253, 0.2624, 0], ["Tl", "4a", 0.2664, 0.732, 0.1598], ["B", "4a", 0.1376, 0.5386, 0.7349], ["B", "4a", 0.406, 0.4532, 0.8847], ["O", "4a", 0.0411, 0.4504, 0.2134], ["O", "4a", 0.212, 0.499, 0.8666], ["O", "4a", 0.2545, 0.5736, 0.622], ["O", "4a", 0.4614, 0.5149, 0.025]], "relaxed_in": "r²SCAN", "starting_structure": "a measured one from the Crystallography Open Database"}, "values": {"binding_energy_from_the_valence_band_top_eV": 188.9, "binding_energy_from_the_valence_band_top_by_site_eV": {"B1": 188.56, "B2": 189.24}, "counted_from": "the valence band's top"}, "ground_state": {"method": "r²SCAN", "program": "dft", "energy_above_hull_meV_per_atom": 0, "magnetic_order": "none"}, "notes_on_the_results": {"notes": ["The same calculation in plain r²SCAN gives a mean of 189.77 eV. Part of that difference is the core's own, and alike in all of the element's crystals.", "The energies include +0.06 eV, by which a finer search of the k-points moves their zero in the ground state's own functional."]}, "run_times": {"this_property": ["HSE06 single point (32 atoms, 18 k-points): 43 s on 16 vCPUs (AMD EPYC).", "r²SCAN DFPT permittivity and Born charges with their ground state (32 atoms, 3×3×3 k-mesh, further k-points of its own for the field's response): 18 s on 16 vCPUs (AMD EPYC).", "pydefect, image-charge correction: 2 s on 4 vCPUs (AMD EPYC).", "HSE06 ΔSCF core-level binding energy from a ground state and a spin-polarised core-hole run, 2 runs (64 atoms, 9 k-points): 39 to 44 min each on 32 vCPUs (AMD EPYC).", "r²SCAN single point (32 atoms, 18 k-points): 16 s on 4 vCPUs (AMD EPYC).", "r²SCAN ΔSCF core-level binding energy from a ground state and a spin-polarised core-hole run, 2 runs (64 atoms, 9 k-points): 1.9 to 2.2 min each on 16 vCPUs (AMD EPYC).", "Together these used 46 vCPU-hours."]}}